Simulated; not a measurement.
{"formula": "RbCuPdF5", "space_group": "Pnma", "property": "refractive index and optical absorption", "method": {"name": "r²SCAN by independent particles, moved to HSE06's gap, without excitons, local fields, phonons or spin–orbit coupling", "program": "dft", "known_error": "We have no test on magnets, and in our tests on 54 other crystals with direct gaps over 1.2 eV, it missed the refractive index measured below the gap by 3% on average."}, "notes": ["The onsets share the error of HSE06's gap. In our tests on 44 magnetic insulators of 3d metals, HSE06 missed the measured gap, mostly an edge of absorption, by 0.7 eV on average, and was usually too wide.", "The remaining notes are on the crystal's structure and ground state.", "r²SCAN can choose the wrong magnetic order, or give one to a crystal that really has none."], "caution": "Some of these results are doubtful; see the notes after them.", "structure": {"cell": {"a": 6.243, "b": 7.164, "c": 10.801}, "sites": [["Rb", "4c", 0.0292, 0.25, 0.3509], ["Cu", "4a", 0, 0, 0], ["Pd", "4c", 0.1958, 0.25, 0.6989], ["F", "4c", 0.0315, 0.25, 0.0615], ["F", "8d", 0.1659, 0.0501, 0.8218], ["F", "8d", 0.2205, 0.056, 0.567]], "relaxed_in": "r²SCAN", "starting_structure": "a calculated one from the Materials Project"}, "values": {"refractive_index_at_long_wavelengths": 1.66, "electronic_permittivity": 2.77, "refractive_index_at_589_nm": 1.71, "refractive_index_at_589_nm_by_polarisation": {"along a": 1.63, "along b": 1.75, "along c": 1.74}, "birefringence_at_long_wavelengths": 0.106, "birefringence_at_589_nm": 0.121, "abbe_number": 17, "onset_of_direct_absorption_at_1_per_μm_eV": 3.1, "onset_above_band_gap_eV": 0.05, "onset_of_direct_absorption_at_10_per_μm_eV": 3.96, "direct_absorption_at_589_nm_per_μm": 0, "efficiency_of_an_ideal_solar_cell_0.5_μm_thick_by_direct_absorption_percent": 3.1}, "ground_state": {"method": "r²SCAN", "program": "dft", "energy_above_hull_meV_per_atom": 11, "magnetic_order": "antiferromagnetic"}, "notes_on_the_results": {"notes": ["Every transition is moved up by 2.33 eV, which makes the least direct gap 3.05 eV, as in HSE06. That is also its band gap.", "The transition across r²SCAN's least direct gap, at Γ, is forbidden or nearly so: its Kane energy 2|p|²/m is under 0.01 eV. No transition at that point up to 3.0 eV higher has a mean Kane energy of 1 eV.", "The polarisations' onsets lie close together: their spread, from where one reaches 1 per μm to where all do, is 0.02 eV.", "Up to 10 eV, the mean ε₂, smoothed by 0.1 eV, has 7 peaks, of which the lowest in energy and the most prominent are 2.2 at 4.1 eV, 1.5 at 4.4 eV, 1.2 at 5.7 eV and 4.1 at 8.8 eV.", "Sunlight (AM1.5G) offers 1.6 mA/cm² above the band gap of 3.05 eV, of which a film 500 nm thick on a mirror, with no reflection at its front, absorbs 1.2. With only the radiative loss of a perfect absorber with that gap, a film's efficiency would be 3.1%. That is as uncertain as the absorption near the edge.", "The shift exceeds the gap that it corrects, so the strength of the absorption near the edge is uncertain. Where that absorption is strong, the index is uncertain too, even at long wavelengths. In a magnet one shift for all transitions is crude, and those within an ion's own shell, which colour many such crystals, are missing.", "The remaining notes are on the crystal's structure and ground state.", "Without a U, the gap in r²SCAN of a compound with moments on an open d shell can be several times too narrow."]}, "run_times": {"this_property": ["HSE06 single point with band energies (32 atoms, 18 k-points, bands at 6 k-points, spin-polarised): 75 s on 32 vCPUs (AMD EPYC).", "r²SCAN single point with independent-particle optics (32 atoms, 90 k-points, 45-point k-mesh for the optics, 283 bands, k·p interpolation between the k-points, spin-polarised): 2.0 min on 16 vCPUs (AMD EPYC).", "r²SCAN single point with independent-particle optics (32 atoms, 90 k-points, 1 k-point for the optics, 62 empty bands, spin-polarised): 1.9 min on 16 vCPUs (AMD EPYC).", "Together these used 1.7 vCPU-hours."]}}